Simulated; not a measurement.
{"subject": "Segregation of N as an interstitial to the (211) twin boundary of WSi2 (C11b)", "series": ["Guests as interstitials at the (211) twin boundary of WSi2 (C11b), in which the guest changes", "N as an interstitial at the grain boundaries of WSi2 (C11b), in which the boundary changes"], "method": "Plane-wave PAW r²SCAN, at a cutoff of 510 eV, with no spin–orbit coupling, zero-point energy or entropy. The periodic cell has 162 sites and one guest for every 0.85 nm² of the boundary, 8.4 Å from its images. Its size is fixed, and its second boundary, whose atoms are held, is 12.9 Å away. The learned potential PET-MAD proposed forms at the boundary from 78 starts. r²SCAN relaxed 6 of those forms, mostly the likeliest to be lowest. The perfect crystal, in a cell of 81 sites, was searched likewise. Throughout, the perfect crystal included, the guest is an added atom. It may prefer another sort of site, which isn't compared here. A guest beside a vacancy wasn't tried, and a large one may lie lower there. Relaxations ran to 0.015 eV/Å, looser than the program's default, on 4 k-points with a Gaussian smearing of 0.25 eV. Each energy is a single point on 27 k-points, at a smearing of 0.15 eV, with a search for lower electronic states, extrapolated to no smearing. In those the program solves a few k-points and interpolates to the rest, which isn't its default, and the search's trials take a coarser mesh. The other cells' meshes are about as dense. The other methods are such single points on r²SCAN's lowest structures, scaled to their own volume of WSi2: PBEsol (480 eV, lengths × 0.9988) and RPBE (480 eV, lengths × 1.011). Neighbours are an element's atoms up to 1.25 times as far as its nearest. A segregation energy is a form's energy less that of the guest's lowest form in the perfect crystal, so a negative one means that the boundary binds it. The perfect crystal's lowest form was also relaxed in r²SCAN in a cell of 432 sites. That changes its lowest energy by -0.07 eV in r²SCAN, -0.06 eV in PBEsol and -0.06 eV in RPBE, and the segregation energies count from there. Whether the guest would dissolve or precipitate isn't tested.", "known_errors": "In our tests on 6 cases in conducting compounds, twice the area moved the lowest segregation energy by 0.03 eV on average (3% of the mean size, and at most 0.05 eV), and the change in the work of separation by 0.02 eV on average (2% of the mean size, and at most 0.03 eV). Harder searches on other potentials found a form over 0.05 eV lower, in the bulk or at the boundary, in 1 of 20 random cases, and on the faces in 1 of 20. The wider cells were of NiAl, RuAl and TiN, the searches were in those, ZrN and TaN, and neither had a silicide or an antisite. An added guest in a conducting compound has many forms. In MoSi2 and WSi2 a defect's energy can converge slowly with the cell's size. So a weak binding's sign may differ at a lower coverage. ", "lab_check": "Too few measurements could be compared to pass or fail our segregation energies in conducting compounds. Against the only one, a loosely measured free energy in NiAl, r²SCAN bound the guest too strongly, by 438% of the measured size.", "clean_boundary": {"method": "r²SCAN", "crystal": "C11b", "disorientation_deg": 42.16, "energy_J_m2": 1.596, "excess_volume_A": 0.22, "work_of_separation_J_m2": 3.33, "roomiest_hole_radius_A": 2.23, "roomiest_hole_radius_in_the_bulk_A": 1.74, "repeat_in_coincidence_cells": 1, "found_by": "A search of 1,173 trials on interatomic potentials, ranked by the learned PET-MAD, varied the grains' slide, the boundary's number of atoms and its repeat, at the crystal's composition. r²SCAN relaxed the lowest candidates, and this is the lowest of those that ended soundly, or the simplest that ties with it."}, "in_the_perfect_crystal": [{"form": "interstitial", "r²SCAN": {"nearest_site_of_the_clean_cell_A": 1.66, "guest_to_neighbours_A": {"Si": [1.76, 1.76], "W": [2.04, 2.04]}, "guest_Voronoi_volume_A3": 8.5, "largest_move_of_the_host_A": 0.22, "guest_Bader_charge_e": -2.21}}, {"form": "interstitial", "r²SCAN": {"nearest_site_of_the_clean_cell_A": 1.42, "guest_to_neighbours_A": {"Si": [1.72, 1.72], "W": [1.98, 2.38, 2.38]}, "guest_Voronoi_volume_A3": 9.6, "largest_move_of_the_host_A": 0.38, "guest_Bader_charge_e": -2.15, "above_the_lowest_eV": 0.58}}], "at_the_boundary": [{"form": "interstitial, on the plane", "such_places_per_nm2": 3.51, "r²SCAN": {"nearest_site_of_the_clean_cell_A": 1.52, "guest_to_neighbours_A": {"Si": [1.75, 1.75, 1.8], "W": [2.03]}, "guest_Voronoi_volume_A3": 9.3, "largest_move_of_the_host_A": 0.27, "guest_Bader_charge_e": -2.36, "segregation_energy_eV": -2.25}}, {"form": "interstitial, on the plane", "such_places_per_nm2": 3.51, "r²SCAN": {"nearest_site_of_the_clean_cell_A": 1.42, "guest_to_neighbours_A": {"Si": [1.81, 1.89, 1.98], "W": [2.1, 2.12]}, "guest_Voronoi_volume_A3": 9.7, "largest_move_of_the_host_A": 0.71, "guest_Bader_charge_e": -2.24, "segregation_energy_eV": -2.08}}, {"form": "interstitial, on the plane", "such_places_per_nm2": 3.51, "r²SCAN": {"nearest_site_of_the_clean_cell_A": 1.78, "guest_to_neighbours_A": {"Si": [1.85, 1.85, 1.88], "W": [2.17, 2.17]}, "guest_Voronoi_volume_A3": 9.1, "largest_move_of_the_host_A": 0.17, "guest_Bader_charge_e": -2.27, "segregation_energy_eV": -1.89}}, {"form": "interstitial, 0.2 Å from the plane", "such_places_per_nm2": 3.51, "r²SCAN": {"nearest_site_of_the_clean_cell_A": 1.2, "guest_to_neighbours_A": {"Si": [1.75, 1.85], "W": [2.01, 2.18]}, "guest_Voronoi_volume_A3": 10.6, "largest_move_of_the_host_A": 0.73, "guest_Bader_charge_e": -2.07, "segregation_energy_eV": -1.88}}, {"form": "interstitial, 1.1 Å from the plane", "such_places_per_nm2": 7.02, "r²SCAN": {"nearest_site_of_the_clean_cell_A": 1.41, "guest_to_neighbours_A": {"Si": [1.77, 1.8], "W": [2.06, 2.12]}, "guest_Voronoi_volume_A3": 10.6, "largest_move_of_the_host_A": 0.48, "guest_Bader_charge_e": -2.03, "segregation_energy_eV": -1.74}}, {"form": "interstitial, 1.1 Å from the plane", "such_places_per_nm2": 7.02, "r²SCAN": {"nearest_site_of_the_clean_cell_A": 1.16, "guest_to_neighbours_A": {"Si": [1.76, 2.07], "W": [2.04, 2.2]}, "guest_Voronoi_volume_A3": 10.1, "largest_move_of_the_host_A": 0.62, "guest_Bader_charge_e": -1.81, "segregation_energy_eV": -1.59}}], "lowest_form": {"segregation_energy_eV": {"r²SCAN": -2.25, "PBEsol": -1.78, "RPBE": -1.82}, "agreement": "The methods agree on the sign. In r²SCAN, PBEsol and RPBE the boundary binds the guest. They span 0.47 eV, or 21% of the largest."}, "cohesion": {"method": "The cell is parted at the weakest cut that was found for the clean boundary (others may be as weak) by 13 Å of vacuum, with a dipole correction, and relaxed. The change in the work of separation is the guest's energy on the faces less that in its lowest form at the boundary (Rice and Wang's measure), so a positive one strengthens it and a negative one embrittles it. This is ideal brittle parting, with no plasticity, and it matters only as far as the guest gathers there. r²SCAN relaxed 3 of the potential's forms on the faces.", "lab_check": "Too few measurements could be compared to pass or fail our changes to cohesion in conducting compounds. r²SCAN had the right sign for 0 of 2 guests that mechanical tests find to strengthen NiAl's boundaries, or for 2 of 2 with the guest left where the cut finds it. No other compound was checked.", "with_the_guest_in_its_lowest_form_on_or_just_under_either_face": {"form": "added, 1.0 Å beyond the outermost plane of a face that ends in Si", "r²SCAN": {"guest_to_neighbours_A": {"Si": [1.72], "W": [1.84]}, "largest_move_of_the_host_A": 0.28, "guest_Bader_charge_e": -1.62, "change_in_work_function_eV": 0.3, "segregation_energy_eV": -4.03}, "change_in_work_of_separation_eV_per_guest": {"r²SCAN": -1.78, "PBEsol": -1.86, "RPBE": -1.97}, "at_this_coverage": {"r²SCAN": {"J_m2": -0.33, "percent_of_the_clean_work": -10.0}}, "agreement": "The methods agree on the sign. In r²SCAN, PBEsol and RPBE it lowers the work of separation of the boundary. They span 0.19 eV, or 10% of the largest."}, "with_the_guest_left_where_that_cut_finds_it": "the same form"}, "structure": {"about": "The lowest form at the boundary, relaxed in r²SCAN, in Å, from the guest outwards. The boundary is normal to z.", "cell": [[9.336, 3.967, 0.0], [-2.873, 7.935, 0.0], [0.0, 0.0, 25.862]], "atoms": "N 0.00 0.00 0.00; Si -1.04 -0.12 1.40; Si -1.04 -0.11 -1.40; Si 0.80 1.62 0.00; W 1.34 -1.53 0.00; Si -1.21 -2.65 0.00; W -0.99 2.45 1.66; W -0.99 2.45 -1.66; Si 3.14 0.08 0.00; Si 1.93 -0.42 -2.44; Si 1.93 -0.42 2.44; W -0.19 -1.81 -3.00; W -0.19 -1.81 3.00; Si -0.16 0.78 -3.46; Si -0.16 0.78 3.46; W -3.07 -1.58 1.57; W -3.07 -1.58 -1.57; Si -3.12 1.05 -2.00; Si -3.12 1.05 2.00; Si 0.99 -3.91 0.00; Si 1.95 -2.95 2.01; Si 1.95 -2.95 -2.01; Si -4.07 0.07 0.00; W 3.25 2.58 0.00; W 1.96 2.15 -2.96; W 1.96 2.15 2.96; Si 1.22 3.81 -1.24; Si 1.22 3.81 1.24; Si -2.37 -0.67 -3.89; Si -2.37 -0.67 3.89; W -3.89 2.58 0.00; Si 4.09 1.02 -2.00; Si 4.09 1.02 2.00; W 4.12 -1.58 -1.58; W 4.12 -1.58 1.58; Si -0.24 -4.35 2.50; Si -0.24 -4.35 -2.50; Si -0.20 3.31 -3.91; Si -0.20 3.31 3.91; Si -2.33 -3.20 -3.44; Si -2.33 -3.20 3.44; Si -3.04 -4.16 1.23; Si -3.04 -4.16 -1.23; W -2.36 1.90 -4.38; W -2.36 1.90 4.38; Si 0.52 -0.93 -5.29; Si 0.52 -0.93 5.29; W 2.68 -2.06 -4.36; W 2.68 -2.06 4.36; Si 2.68 0.49 -4.85; Si 2.68 0.49 4.85; Si 4.07 3.56 -2.45; Si 4.07 3.56 2.45; Si 0.53 -3.47 -4.86; Si 0.53 -3.47 4.86; W 0.52 1.64 -5.79; W 0.52 1.64 5.79; Si 3.05 5.33 0.00; Si 1.98 4.73 -3.44; Si 1.98 4.73 3.44; Si 4.83 -0.67 -3.88; Si 4.83 -0.67 3.88; W -5.21 2.16 -2.98; W -5.21 2.16 2.98; W -1.64 -2.33 -5.78; W -1.64 -2.32 5.78; Si -1.63 0.24 -6.25; Si -1.63 0.24 6.25; W -4.51 -2.06 4.34; W -4.51 -2.06 -4.34; Si -4.50 0.49 -4.85; Si -4.50 0.49 4.85; Si 2.67 3.03 -5.28; Si 2.67 3.03 5.28; Si -1.64 -4.90 -5.28; Si -1.64 -4.90 5.29; Si -1.64 2.78 -6.71; Si -1.64 2.78 6.71; Si 0.53 4.21 -6.25; Si 0.53 4.21 6.25; Si 3.39 -1.19 -6.71; Si 3.39 -1.19 6.71; W 1.24 -2.59 -7.18; W 1.24 -2.59 7.18; Si 1.25 -0.02 -7.68; Si 1.25 -0.02 7.68; Si -3.79 -1.19 -6.71; Si -3.79 -1.19 6.71; W 3.40 1.38 -7.17; W 3.40 1.38 7.17; Si -3.78 -3.73 -6.24; Si -3.78 -3.72 6.24; W -3.79 1.38 -7.18; W -3.79 1.38 7.18; Si -0.92 -1.44 -8.10; Si -0.92 -1.44 8.10; W 2.67 5.61 -5.78; W 2.67 5.61 5.78; Si 1.24 2.53 -8.10; Si 1.24 2.53 8.10; Si -0.91 -3.98 -7.67; Si -0.91 -3.98 7.67; W -0.91 1.11 -8.60; W -0.91 1.11 8.60; Si 3.40 3.95 -7.67; Si 3.40 3.95 7.67; W -3.07 -2.86 -8.60; W -3.07 -2.86 8.60; Si -3.06 -0.28 -9.07; Si -3.06 -0.28 9.08; Si -0.91 3.68 -9.08; Si -0.91 3.68 9.08; Si 1.94 -1.71 -9.51; Si 1.94 -1.71 9.51; Si 4.12 -0.28 -9.07; Si 4.12 -0.28 9.08; W 1.24 5.08 -8.60; W 1.24 5.08 8.60; W 1.95 0.86 -9.98; W 1.95 0.86 9.98; Si -3.07 -5.41 -8.10; Si -3.07 -5.41 8.10; Si -3.09 2.25 -9.51; Si -3.09 2.25 9.51; W -0.21 -3.11 -9.98; W -0.21 -3.11 9.98; Si -0.16 -0.55 -10.49; Si -0.16 -0.55 10.49; Si 4.09 2.25 -9.51; Si 4.09 2.25 9.51; Si -0.18 1.99 -10.94; Si -0.18 1.99 10.94; Si 2.00 3.42 -10.49; Si 2.00 3.42 10.49; W -5.23 0.86 -9.98; W -5.23 0.86 9.98; Si -2.34 -1.98 -10.94; Si -2.34 -1.98 10.94; W -2.33 0.62 -11.36; W -2.33 0.62 11.36; Si -2.31 -4.52 -10.49; Si -2.31 -4.52 10.49; Si 2.66 -0.77 -11.72; Si 2.66 -0.77 11.72; Si 4.85 -1.98 -10.94; Si 4.85 -1.98 10.94; W 2.69 -3.34 -11.36; W 2.69 -3.34 11.36; W 4.85 0.62 -11.36; W 4.85 0.62 11.36; Si -2.37 3.20 -11.72; Si -2.37 3.20 11.72; Si -4.52 -0.77 -11.72; Si -4.52 -0.77 11.72; W 0.61 0.43 -12.93; Si -1.37 -1.04 -12.93; Si 0.86 -2.31 -12.93; Si 0.78 2.92 -12.93; Si 3.01 1.65 -12.93; W -1.55 -3.54 -12.93; Si -4.17 1.65 -12.93; W 2.76 4.40 -12.93; Si -3.53 -5.01 -12.93"}, "run_times": ["relaxations with the learned potential PET-MAD, which propose the guest's sites, 3 runs (81 to 162 atoms): 175 to 464 s each on 16 vCPUs (AMD EPYC).", "r²SCAN relaxation, 24 runs (81 to 163 atoms): 79 to 778 s each on 8 vCPUs (AMD EPYC, Intel Xeon).", "r²SCAN single point, with a search for lower electronic states, in the DFT code, 5 runs (81 to 82 atoms): 287 to 564 s each on 8 vCPUs (AMD EPYC, Intel Xeon).", "PBEsol stresses of the perfect crystal, for its lattice, in the DFT code (3 atoms): 22 s on 16 vCPUs (AMD EPYC).", "PBEsol single point, with a search for lower electronic states, in the DFT code, 4 runs (81 to 82 atoms): 125 to 263 s each on 8 vCPUs (AMD EPYC, Intel Xeon).", "RPBE stresses of the perfect crystal, for its lattice, in the DFT code (3 atoms): 25 s on 16 vCPUs (AMD EPYC).", "RPBE single point, with a search for lower electronic states, in the DFT code, 4 runs (81 to 82 atoms): 126 to 252 s each on 8 vCPUs (AMD EPYC).", "r²SCAN single point, with a search for lower electronic states, in the DFT code, 8 runs (162 to 163 atoms): 604 to 1,025 s each on 16 vCPUs (AMD EPYC, Intel Xeon).", "PBEsol single point, with a search for lower electronic states, in the DFT code, 4 runs (162 to 163 atoms): 18 to 31 s each on one H200.", "RPBE single point, with a search for lower electronic states, in the DFT code, 4 runs (162 to 163 atoms): 18 to 33 s each on one H200.", "r²SCAN single point, with a search for lower electronic states, in the DFT code (163 atoms): 52 s on one H200.", "r²SCAN relaxation (433 atoms): 19 s on one H100.", "r²SCAN single point, with a search for lower electronic states, in the DFT code, 2 runs (432 to 433 atoms): 78 to 108 s each on one H100.", "PBEsol single point, with a search for lower electronic states, in the DFT code, 2 runs (432 to 433 atoms): 27 to 39 s each on one H100.", "RPBE single point, with a search for lower electronic states, in the DFT code, 2 runs (432 to 433 atoms): 27 to 43 s each on one H100."]}